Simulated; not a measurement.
{"formula": "V2Au3", "space_group": "P4/nmm", "property": "relaxed structure and formation energy", "method": {"name": "r²SCAN", "program": "our DFT code", "known_error": "On magnetic metals in our tests, it missed measured formation enthalpies by 0.08 eV per atom and volumes by 2% on average. Its competing phases and elements may have used any of our builds. Put on one zero, their energies agreed within 0.13 meV per atom in nine of ten, but about one magnetic run in fifty ended in another state."}, "notes": ["A learned potential took the relaxation's first steps, and DFT finished it. No distortion of lower symmetry was looked for, except any that an order of spins or orbitals brings, so the crystal may be unstable against one.", "The values with spin–orbit coupling rest on a further run, with no atom moved and the spins started along c. All the others leave it out. In our tests on six compounds, our DFT code and VASP differed by 0.01 eV per atom on average in the coupling's effect on the formation energy.", "The hull is built from a list of measured and predicted phases of these elements, in the same method. Most of those were relaxed by a learned potential and then loosely by DFT, which in a few left the potential's cell as it was.", "In our tests the cohesive energies of 22 transition metals missed by 0.4 eV per atom on average, and a compound carries its elements' errors in proportion.", "The states at the Fermi level are averaged over about 0.1 eV.", "A label such as V1 counts that element's sites, in the structure's order.", "The formation energy is relative to bcc V and fcc Au.", "Our list of phases has no other structure of this formula, so none was compared.", "r²SCAN can give a metal moments that are too large, or that the real one lacks, and can choose the wrong order.", "r²SCAN's large moments on V made several metals' volumes over 5% too large in our tests."], "values": {"formation_energy_eV_per_atom": -0.128, "energy_above_hull_meV_per_atom": 33, "cohesive_energy_eV_per_atom": 4.05, "band_gap_eV": 0.0, "states_at_fermi_level_per_eV_per_atom": 0.5, "unenhanced_sommerfeld_coefficient_mJ_per_K2_per_mol_of_atoms": 1.17, "density_g_per_cm3": 14.0, "volume_Å3_per_atom": 16.44, "magnetic_order": "antiferromagnetic", "kind_of_order_is_decided_in_this_method": true, "net_moment_μB_per_formula_unit": 0.0, "formation_energy_with_spin_orbit_eV_per_atom": -0.153, "band_gap_with_spin_orbit_eV": 0.0, "states_at_fermi_level_with_spin_orbit_per_eV_per_atom": 0.5, "dimensions_of_bonding": 3, "is_polar": false, "nearest_neighbours_Å": {"V–Au": 2.72}, "neighbours": {"V1": "6 Au (4 at 2.72, 1 at 2.85 and 1 at 2.89 Å) and 4 V at 2.84 Å", "V2": "10 Au at 2.76 to 2.97 Å", "Au1": "5 V (4 at 2.76 and 1 at 2.89 Å) and 5 Au (1 at 2.79 and 4 at 2.86 Å)", "Au2": "5 V (4 at 2.77 and 1 at 2.94 Å) and 5 Au (1 at 2.79 and 4 at 2.84 Å)", "Au3": "6 V (4 at 2.72, 1 at 2.85 and 1 at 2.97 Å) and 4 Au at 2.86 Å"}, "lowest_mixture_of_other_formulas": [{"formula": "VAu2", "space_group": "Immm", "share_of_atoms": 0.84, "formation_energy_eV_per_atom": -0.168, "structure_is_from": "the Materials Project"}, {"formula": "V3Au", "space_group": "Pm-3n", "share_of_atoms": 0.16, "formation_energy_eV_per_atom": -0.121, "structure_is_from": "the Materials Project"}], "energy_above_that_mixture_meV_per_atom": 33}, "structure": {"origin_choice": 2, "cell": {"a": 3.374, "c": 14.441}, "sites": [["V", "2c", 0.25, 0.25, 0.0531], ["V", "2c", 0.25, 0.25, 0.6501], ["Au", "2c", 0.25, 0.25, 0.2534], ["Au", "2c", 0.25, 0.25, 0.4468], ["Au", "2c", 0.25, 0.25, 0.856]], "relaxed_in": "r²SCAN", "before_relaxation": {"source": "a calculated one from the Open Quantum Materials Database", "space_group": "P4/nmm", "origin_choice": 2, "cell": {"a": 3.311, "c": 14.8}, "sites": [["V", "2c", 0.25, 0.25, 0.0423], ["V", "2c", 0.25, 0.25, 0.6527], ["Au", "2c", 0.25, 0.25, 0.2518], ["Au", "2c", 0.25, 0.25, 0.4451], ["Au", "2c", 0.25, 0.25, 0.8579]]}}, "run_times": {"relaxation_and_ground_state": ["The learned potential PET-OMat, first guess at the structure, which DFT may not use (10 atoms): 8 s on 4 vCPUs (AMD EPYC).", "Our DFT code, r²SCAN single point, 13 runs (10 atoms): from 13 s (288 k-points, light settings) to 2.0 min (288 k-points, spin-polarised, light settings) on 4 vCPUs (Intel Xeon), summing to 9.0 min.", "Our DFT code, r²SCAN single point, 15 runs (spin-polarised): from 9 s (20 atoms, 144 k-points, light settings) to 32 s (20 atoms, 288 k-points) on 16 vCPUs, summing to 4.7 min.", "Our DFT code, r²SCAN relaxation, 8 runs (spin-polarised): from 10 s (10 atoms, 256 k-points, 6 steps) to 86 s (20 atoms, 140 k-points, 8 steps) on 16 vCPUs, summing to 3.9 min.", "Our DFT code, r²SCAN single point with band energies (10 atoms, 576 k-points, bands at 141 k-points, spin-polarised): 29 s on 16 vCPUs (AMD EPYC).", "Our DFT code, r²SCAN single point with density of states (10 atoms, 144 k-points, 1,152-point k-mesh for the density of states, spin-polarised): 15 s on 16 vCPUs (AMD EPYC).", "Our DFT code, r²SCAN+SOC single point with density of states (10 atoms, 144 k-points, 1,152-point k-mesh for the density of states): 80 s on 16 vCPUs (Intel Xeon).", "Together these used 3.4 vCPU-hours."]}}